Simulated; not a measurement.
{"material": "amorphous Sn₄₇Zn₃₀Zr₂₃ oxide", "nominal_atomic_percent": {"O": 62.96, "Sn": 17.41, "Zn": 11.11, "Zr": 8.52}, "how_its_cells_were_made": "The learned potential PET-MAD-S 1.6 cooled 6 melts of about 99 atoms (starting temperature 3800 to 4300 K) at 84 to 94 K/ps, with its pressure corrected to DFT's, to 45% of their starting temperature, and then to 300 K in a few ps. VASP, in r²SCAN+rVV10 without spin, then relaxed each glass's atoms and volume at 0 K. Springs kept the hot anions from pairing. So fast a quench leaves more disorder than a real glass has, and the composition may really crystallise or unmix.", "cell": "Number 3 of 6. One cell's values scatter about the glass's.", "atoms_in_the_cell": {"O": 63, "Sn": 18, "Zn": 11, "Zr": 8}, "structure": {"method": "A learned potential's quench, last relaxed in r²SCAN+rVV10 by our DFT code.", "cubic_cell_side_angstrom": 10.776, "positions_angstrom": {"O": [[3.53, 1.91, 4.21], [5.33, 0.23, 3.9], [0.54, 3.93, 6.41], [1.25, 6.66, 4.88], [5.47, 9.59, 6.88], [1.53, 4.11, 3.37], [0.52, 8.82, 6.94], [10.23, 10.34, 4.55], [7.1, 5.01, 10.77], [4.88, 8.42, 4.45], [3.2, 0.36, 1.35], [0.33, 7.37, 10.4], [9.48, 2.58, 1.69], [8.2, 7.58, 0.19], [0.84, 6.2, 7.98], [1.0, 1.85, 1.14], [2.26, 9.01, 10.64], [2.82, 9.78, 5.23], [7.24, 8.66, 3.5], [9.71, 4.58, 9.79], [7.93, 10.16, 8.71], [0.11, 2.06, 9.5], [2.81, 1.2, 9.6], [8.28, 4.84, 7.56], [9.73, 0.63, 7.07], [7.21, 0.43, 5.9], [8.03, 10.41, 0.73], [8.82, 5.54, 4.78], [3.34, 6.69, 9.11], [6.78, 6.04, 2.5], [3.08, 4.11, 5.64], [5.42, 4.42, 8.31], [9.01, 7.44, 8.1], [5.66, 3.39, 5.43], [3.92, 6.44, 3.3], [4.85, 3.29, 10.61], [8.38, 8.7, 5.9], [10.41, 2.42, 4.2], [2.77, 3.83, 8.23], [1.47, 0.86, 3.72], [3.38, 6.89, 6.32], [6.21, 6.84, 6.62], [3.12, 9.08, 8.06], [8.13, 2.79, 4.98], [9.77, 5.06, 2.13], [5.63, 8.1, 9.31], [10.03, 7.75, 2.67], [1.57, 6.5, 2.02], [1.84, 1.29, 6.53], [0.21, 10.19, 1.42], [2.47, 8.9, 2.83], [1.99, 4.33, 0.31], [4.46, 3.82, 2.6], [0.17, 9.92, 9.22], [4.28, 5.74, 0.73], [8.54, 0.75, 3.16], [7.31, 2.24, 7.88], [5.69, 0.21, 9.81], [5.69, 1.52, 1.67], [8.02, 2.29, 10.29], [5.41, 8.6, 1.13], [4.62, 1.4, 7.32], [7.07, 3.33, 2.67]], "Sn": [[5.6, 7.57, 2.81], [3.61, 4.79, 9.79], [10.59, 0.97, 2.63], [3.26, 10.76, 3.36], [4.4, 1.32, 0.09], [0.05, 3.46, 0.34], [4.68, 7.76, 7.63], [8.93, 3.88, 3.52], [5.88, 4.56, 1.42], [5.4, 2.34, 3.7], [6.34, 0.45, 7.87], [2.85, 5.03, 2.19], [6.37, 9.63, 5.03], [2.9, 7.81, 4.51], [9.01, 1.05, 5.22], [4.37, 3.34, 6.96], [9.5, 9.39, 7.63], [1.86, 5.51, 6.44]], "Zn": [[9.44, 6.61, 9.84], [1.57, 2.2, 8.2], [8.57, 6.66, 1.84], [0.99, 10.34, 5.76], [4.02, 8.05, 10.59], [9.16, 8.84, 3.94], [0.18, 6.03, 3.41], [9.12, 1.36, 8.86], [3.34, 10.7, 7.0], [7.3, 3.61, 6.4], [10.32, 4.63, 7.91]], "Zr": [[1.67, 2.68, 4.83], [7.0, 9.05, 10.52], [8.1, 6.66, 6.39], [0.89, 8.22, 1.38], [1.32, 0.23, 10.57], [7.69, 1.42, 1.34], [7.36, 3.91, 9.22], [1.41, 8.12, 8.75]]}}, "density": {"method": "The volume that VASP's r²SCAN+rVV10 gave after the learned potential's quench.", "known_error": "It was 4% from the measured density (root mean square) in 45 oxide glasses and dense films.", "g_per_cm3": 6.1}, "thermal_conductivity": {"method": "Calculated by the harmonic theory of Allen and Feldman, in r²SCAN+rVV10 without spin, by our plane-wave PAW DFT code. That relaxed the cell's atoms again at its volume, to 0.003 eV/Å, and found its force constants by perturbation theory, at 500 eV and Γ. They were interpolated to 4×4×4 wavevectors, with the long-ranged forces of the Born charges. A mode's diffusivity sums its couplings to the others by the heat flux, and we gave that sum's delta function a Gaussian's standard deviation of 1 meV, which is four spacings of the lower half of the modes. The modes have Bose–Einstein statistics, and the structure is frozen at every temperature. Anharmonicity, the long free paths of sound waves, any electrons' heat and a film's interfaces are left out.", "known_error": "It usually reads low, and it failed its check on films. For about 55 bulk oxide glasses at room temperature, it gave a median 0.8 of the measured value, and 0.65 to 1.1 for eight in ten. About a quarter of those were measured as diffusivities, which we multiplied by our own heat capacities. For 19 oxide and nitride films the median was 0.8 too, but that range was 0.5 to 1.6, and it predicted the changes between one laboratory's films no better than assuming none. In–Zn and In–Ga–Zn oxides read 0.45 to 0.75, and no oxide of Hf or Zr could be checked. Other temperatures are nearly unchecked, and the cold values can be much lower still, as Si₃N₄'s was at 100 K.", "at_300_k_w_per_m_k": 0.889, "along_x_y_and_z_at_300_k_w_per_m_k": [0.878, 0.913, 0.877], "by_temperature_w_per_m_k": {"100 K": 0.467, "150 K": 0.634, "200 K": 0.751, "250 K": 0.832, "300 K": 0.889, "400 K": 0.959, "500 K": 0.997, "600 K": 1.02}}, "dielectric_response": {"method": "Perturbation theory in r²SCAN+rVV10 by our DFT code, on a shifted 2×2×2 mesh, with the ions' part from the harmonic modes at Γ. One soft mode can dominate that part in a cell.", "known_error": "These weren't themselves checked against measurements. In 356 oxide cells both constants were a median 2% above those of a method in VASP, whose static constant erred by about 25% against measured oxides. That one was 1.6 to 1.8 times too high for five of nine films with much La or Zr, and only 0.4 to 0.6 of the four highest measured constants, those of Nb₂O₅, SrTa₂O₆, LaLuO₃ and a bismuth borate.", "electronic_dielectric_constant": 4.33, "static_dielectric_constant": 20.3, "mean_born_charges_e": {"O": -2.21, "Sn": 4.15, "Zn": 2.25, "Zr": 4.99}}, "run_times": ["r²SCAN+rVV10 relaxation, perturbation theory with a field and Allen–Feldman sums in our DFT code (100 atoms): 721 s on 16 vCPUs (AMD EPYC)."]}